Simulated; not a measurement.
{"formula": "Rb2KPaS4", "space_group": "P2/m", "property": "effective masses", "method": {"name": "r²SCAN+rVV10 without spin–orbit coupling or phonons, as the bare bands' conductivity masses, averaged over each edge's carriers at 300 K", "program": "The DFT code and BoltzTraP2 26.3.1"}, "notes": ["A carrier's mass is the harmonic mean over directions.", "The distance to the next band is the least at one k-point, among the states within 0.1 eV of the edge.", "Values are capped at 50 mₑ. A heavier mass is only rough, and the interpolation's noise can make it far too light.", "In reality an actinide's 5f bands are much changed by spin–orbit coupling and by correlation, which are left out, so the figures for any edge that is made of them are only a rough guide.", "Coordinates of k are in the reciprocal axes of the conventional cell.", "The remaining notes are on the crystal's structure and ground state.", "Few compounds of Pa have been made, so a missing competing phase is likelier than usual.", "The gap in r²SCAN+rVV10 is typically 20 to 30% too narrow, by our tests.", "With spin–orbit coupling a gap in r²SCAN+rVV10 is usually too narrow, so it needn't be nearer the real one than the gap without."], "caution": "Some of these results are doubtful; see the notes after them.", "structure": {"cell": {"a": 7.598, "b": 4.209, "c": 7.875, "beta": 107.88}, "sites": [["Rb", "1a", 0, 0, 0], ["Rb", "1e", 0.5, 0.5, 0], ["K", "1f", 0, 0.5, 0.5], ["Pa", "1g", 0.5, 0, 0.5], ["S", "2m", 0.2897, 0, 0.6977], ["S", "2n", 0.3009, 0.5, 0.3068]], "relaxed_in": "r²SCAN+rVV10", "starting_structure": "a calculated one from the Alexandria database"}, "values": {"electron_mass_mₑ": 8.2, "electron_masses_by_direction_mₑ": {"along b": 2.9, "along [101]": 42, "at 3° from [10−1]": "over 50"}, "electron_density_of_states_mass_mₑ": 17, "effective_density_of_conduction_states_at_300_K_per_cm3": 1.7e+21, "conduction_bottom_at": "zone-boundary point k = (0.5, 0.5, 0)", "distance_to_the_next_conduction_band_eV": 0.01, "hole_mass_mₑ": 1.4, "hole_masses_by_direction_mₑ": {"along b": 1.1, "at 7° from c": 1.4, "at 7° from the normal to the bc plane": 1.9}, "hole_density_of_states_mass_mₑ": 1.4, "effective_density_of_valence_states_at_300_K_per_cm3": 4e+19, "valence_top_at": "zone-boundary point k = (0.5, 0, −0.5)", "distance_to_the_next_valence_band_eV": 0.29}, "ground_state": {"method": "r²SCAN+rVV10", "program": "dft", "energy_above_hull_meV_per_atom": 28, "magnetic_order": "none"}, "notes_on_the_results": {"notes": ["Electrons, whose edge lies at the zone-boundary point k = (0.5, 0.5, 0): 2.92 mₑ along b, 41.8 along [101] and over 1700 at 3° from [10−1], with a harmonic mean of 8.17. Their density-of-states mass, with all bands and valleys, is 16.7 mₑ. At the edge's own wavevector, the next band lies 0.01 eV higher. Among the states within 0.1 eV of the edge, that vertical distance is no smaller."], "on_the_method": {"known_error": "We have no test on bands as narrow as its electrons', whose masses depend strongly on the functional, and whose real carriers often hop as small polarons."}}, "run_times": {"this_property": ["r²SCAN+rVV10 single point with band energies, 5 runs (8 atoms, 36 k-points): from 9 s (bands at 72 k-points) to 11 s (bands at 320 k-points) on 16 vCPUs (Intel Xeon), summing to 49 s.", "BoltzTraP2, band interpolation and Boltzmann transport (8 atoms, 6 bands, 443 irreducible k-points): 7 s on 4 vCPUs (AMD EPYC).", "Together these used 14 vCPU-minutes."]}}